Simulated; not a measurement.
{"formula": "Na3Cd2PdO6", "space_group": "C2/m", "property": "plasma frequency and Fermi velocity", "method": {"name": "r²SCAN", "program": "The DFT code and BoltzTraP2 26.3.1", "known_error": "In our tests on 28 metals, its plasma frequencies missed the measured ones by 13% in the median and were mostly too high, most of all in the magnets Fe and FeSn, at 1.7 and 2.6 times the measured."}, "notes": ["BoltzTraP2 interpolated the bands from 1098 irreducible k-points. The sums over the Fermi surface are at 300 K, without spin–orbit coupling. The plasma frequency is Drude's, unscreened. All electrons are taken to have one mean free path λ, which isn't calculated. Correlations that make electrons heavier are left out.", "These are the figures of the magnetic order that is given, and can change much with that order.", "The remaining notes are on the crystal's structure and ground state.", "Without a U, r²SCAN can turn an insulating oxide or halide with moments into a metal.", "r²SCAN can give a metal moments that are too large, or that the real one lacks, and can choose the wrong order."], "values": {"plasma_frequency_eV": 1.24, "rms_fermi_velocity_1e5_m_per_s": 1.09, "resistivity_times_mean_free_path_1e-16_ohm_m2": 37.2, "lowest_plasma_frequency_eV": 0.97, "highest_plasma_frequency_eV": 1.41, "resistivity_times_mean_free_path_along_best_axis_1e-16_ohm_m2": 29.0, "resistivity_times_mean_free_path_along_worst_axis_1e-16_ohm_m2": 56.3, "spin_polarisation_of_current_percent": -100}, "structure": {"cell": {"a": 5.652, "b": 9.75, "c": 5.649, "beta": 110.07}, "sites": [["Na", "2a", 0, 0, 0], ["Na", "4g", 0, 0.3331, 0], ["Cd", "4h", 0, 0.1677, 0.5], ["Pd", "2d", 0, 0.5, 0.5], ["O", "4i", 0.2759, 0, 0.709], ["O", "8j", 0.2202, 0.3515, 0.718]], "relaxed_in": "r²SCAN", "starting_structure": "a calculated one from the Alexandria database"}, "ground_state": {"method": "r²SCAN", "program": "dft", "energy_above_hull_meV_per_atom": 22, "magnetic_order": "ferromagnetic"}, "notes_on_the_results": {"notes": ["The plasma frequency is 1.41 eV along b, 1.29 normal to the bc plane and 0.97 along c, with a root mean square of 1.24.", "The resistivity times λ is 29.0 × 10⁻¹⁶ Ω m² along b, 35.3 at 3° from the normal to the bc plane and 56.3 at 3° from c, with a harmonic mean of 37.2.", "The mean plasma frequency is 0.02 eV for the majority spin and 1.24 eV for the minority spin, which add in squares. In these sums the two spins have 0.00 and 0.60 states per eV and atom. With one relaxation time, the current's spin polarisation is 100%, in favour of the minority spin.", "The remaining notes are on the crystal's structure and ground state.", "The ground state's Fermi level lies about 0.4 eV below a gap of about 1.7 eV, with 1 hole between them for every 12 atoms."]}, "run_times": {"this_property": ["r²SCAN single point with band energies, 6 runs (12 atoms, 648 k-points, spin-polarised): from 25 s (bands at 549 k-points) to 70 s (bands at 433 k-points) on 16 vCPUs, summing to 5.0 min.", "BoltzTraP2, band interpolation and Boltzmann transport, 3 runs (12 atoms, 8 bands): from 5 s (150 irreducible k-points) to 8 s (1,098 irreducible k-points) on 4 vCPUs (Intel Xeon), summing to 18 s.", "Together these used 81 vCPU-minutes."]}}